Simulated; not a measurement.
{"formula": "SnTe", "space_group": "Fm-3m", "property": "the optical frequencies, with the atoms that move in each", "method": {"name": "lattice dynamics at Γ, starting from the crystal as relaxed in PBE", "program": "our DFT code", "run_in": "PBE", "as_run": ["Our DFT code calculated the vibrations at Γ by perturbation theory in PBE, for the relaxed crystal."], "by_quantity": ["highest phonon at Γ without LO–TO splitting: PBE; negative for an imaginary frequency, so the structure is unstable in this method"], "in_general": "The harmonic frequencies at the zone centre of the primitive cell are calculated in the ground state's own method and magnetic order, for a metal or an insulator. They leave out the longitudinal shift, anharmonicity and the rest of the zone, so they can't show that a crystal is stable. Against 15 or more crystals' measurements, r²SCAN's and HSE06's highest frequency was typically 2 or 3% off, more if soft. Our DFT code gives the force constants, or VASP the forces on displaced atoms, from which our own scripts take them. The scripts impose the crystal's symmetry and the acoustic sum rule, and find the modes.", "caveats": ["An imaginary frequency means that in PBE the crystal would distort along that vibration."]}, "notes": ["Our DFT code calculated the vibrations at Γ by perturbation theory in PBE, for the relaxed crystal."], "caution": "Some of these results are doubtful; see the notes after them.", "values": {"lowest_optical_vibration_at_Γ_in_cm⁻¹": -29, "highest_vibration_at_Γ_without_the_longitudinal_shift_in_cm⁻¹": -29}, "structure": {"cell": {"a": 6.409}, "sites": [["Sn", "4a", 0, 0, 0], ["Te", "4b", 0.5, 0.5, 0.5]], "relaxed_in": "PBE", "starting_structure": "a measured one from the Crystallography Open Database"}, "notes_on_the_results": {"notes": ["Optical vibrations at Γ in cm⁻¹: 29i (×3). Its kinetic energy is 52% Sn and 48% Te. In a polar crystal these are the transverse frequencies.", "An imaginary frequency means that in PBE the crystal would distort along that vibration. Moving the atoms along the vibration at 29i cm⁻¹ would lower the space group to I4mm, R3m or Imm2, or further, depending on how its components are combined.", "With an imaginary vibration, no element's frequency in step with its copies is given, nor the root mean square of all."]}, "run_times": {"this_calculation": ["Our DFT code, PBE DFPT Γ-point phonons with their ground state (2 atoms, 15×15×15 k-mesh): 84 s on 4 vCPUs (Intel Xeon)."]}}